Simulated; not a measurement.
{"formula": "Ti6Sn5", "space_group": "P6_3/mmc", "property": "optical response and colour of a metal", "method": {"name": "r²SCAN", "program": "dft", "known_error": "In our tests on 21 metals, its reflectance near 633 nm missed the measured one by 4 percentage points in the median, but by 19 to 28 in copper, TiN and AuAl₂, and in an earlier test by 38 in VN."}, "notes": ["The spectrum is that of independent particles, without local fields or spin–orbit coupling. The free electrons' damping isn't calculated, but taken as 0.1 eV. The transitions between bands are smeared by 0.1 eV, and their lifetimes, which would smooth peaks and dips, are left out.", "A reflectance is a flat surface's at normal incidence, and the colour is that of its mirror reflection in daylight. They and ε are means over polarisations. The film is free-standing and has that mean ε, and the sunlight is AM1.5G. The sphere is far smaller than the wavelength, and a value for a range is a mean over photon energy.", "These are the figures of the magnetic order that is given, and can change much with that order. The plasma energy and colour can be far off if the moments are false.", "The lowest plasmon is taken as the first energy at which ε₁ rises through zero with an ε₂ under 2, or under 5 if that zero is sharp. The strongest peak of energy loss can lie far higher. Over 8 eV ε₁ often grazes zero, so the plasmon can be many eV wide, and another zero could have counted. Its energy hasn't been tested against measurement."], "caution": "The crystal's structure or ground state is in some doubt; see the notes after the results.", "values": {"unscreened_plasma_energy_of_free_electrons_eV": 1.82, "least_unscreened_plasma_energy_over_polarisations_eV": 1.53, "polarisation_of_plasmon_and_onset": "along c", "lowest_plasmon_eV": 16.9, "interband_onset_eV": null, "reflectance_percent": {"450 nm": 45, "550 nm": 45, "633 nm": 49, "650 nm": 49}, "permittivity_at_633_nm": {"ε1": 2.1, "ε2": 17}, "interband_ε2": {"0.5 eV": 57, "0.75 eV": 44, "1 eV": 35, "1.25 eV": 26, "1.5 eV": 21, "2 eV": 16, "3 eV": 15, "5 eV": 14}, "colour_CIELAB": {"L*": 73, "a*": 3, "b*": 0, "C*": 3}, "sunlight_absorbed_by_an_opaque_piece_percent": 47, "daylight_through_a_10_nm_film_percent": 29, "width_of_hyperbolic_range_eV": 0.0, "absorption_of_a_small_sphere_in_water_um2_per_um3": {"400 to 700 nm": 14, "700 to 1350 nm": 5.9}, "mean_interband_ε2_from_800_to_2500_nm": 35}, "structure": {"cell": {"a": 9.265, "c": 5.7}, "sites": [["Ti", "6g", 0.5, 0, 0], ["Ti", "6h", 0.1561, 0.3122, 0.25], ["Sn", "2a", 0, 0, 0], ["Sn", "2c", "1/3", "2/3", 0.25], ["Sn", "6h", 0.7954, 0.5908, 0.25]], "relaxed_in": "r²SCAN", "starting_structure": "a measured one from the Crystallography Open Database"}, "ground_state": {"method": "r²SCAN", "program": "dft", "energy_above_hull_meV_per_atom": 0, "magnetic_order": "antiferromagnetic", "kind_of_order_is_decided_in_this_method": false}, "notes_on_the_results": {"notes": ["The free electrons' plasma energy is 1.82 eV (1.8 across c and 1.9 along c). The plasmon is given for light polarised along c, where the crystal conducts best. That polarisation's ε₁ first rises through zero at 0.70 eV, but with an ε₂ of 48 that is too damped to count as a plasmon. The lowest zero that is sharp, or has little loss, is the plasmon at 16.90 eV.", "Up to 8 eV, the mean ε₂ of the transitions between bands has a local peak of 15 at 5.2 eV. For light polarised along c, the ε₂ of the transitions between bands is already over 1 at 0.3 eV, the lowest energy that is looked at, so no onset is given. A clear window, in which it stays under 1 just above the plasmon, is looked for only where the plasmon lies under 5 eV.", "The absorption of a small sphere of it in water has no strong, clear peak between 0.5 and 5 eV, but rises to 34 μm² per μm³ by 5 eV. The sphere's plasmon needs ε₁ near −3.5 and a small ε₂.", "From 3.14 eV to 3.52 eV, ε₁ is negative for one polarisation and positive for another, and that is the widest of several such stretches. But to count as hyperbolic it has to be larger in size than ε₂ in both, and no such range is 0.05 eV wide. Within that stretch it comes nearest at 3.32 eV, where ε is 3.5 + 12i across c and −1.7 + 15i along c.", "The remaining notes are on the crystal's structure and ground state.", "Learned potentials relaxed some other structures of this formula and put them higher, and DFT didn't calculate them, so one may still be lower.", "The magnetic order is undecided, since the lowest states are too close to rank with confidence. DFT often gives a metal weak moments that the real one lacks, so this one's may not be real."]}, "run_times": {"this_property": ["r²SCAN single point with independent-particle optics (44 atoms, 162 k-points, 363 empty bands, spin-polarised): 8.1 h on 32 vCPUs (AMD EPYC)."]}}